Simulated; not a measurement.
{"formula": "Li6Nd(BO3)3", "space_group": "P2_1/c", "property": "band gap under pressure", "method": {"name": "r²SCAN, from cells of slightly less and more volume with the shape and atoms relaxed, at 0 K", "program": "our DFT code", "known_error": "In our tests of r²SCAN on nine mostly stiff crystals without moments, the gap's dE/d ln V was on average 1.0 eV from the measured one and its dE/dP 7 meV per GPa, though a soft crystal's error per GPa can be many times that; none of those tests used our PAW files with 4f in the core."}, "notes": ["With 4f held in the core, the band edges are those of the other electrons, and the real crystal may have a 4f level between them.", "The remaining notes are on the crystal's structure and ground state.", "Nd is calculated as trivalent, with its 4f electrons held in the core, so their moment and levels are left out. Its PAW file is pslibrary's, regenerated with an added f projector that was set by agreement with VASP.", "The gap in r²SCAN is usually too narrow, but the 4f levels that are left out, above all Pr's and Tb's, can really lie inside a wide gap, and make the real one narrower still."], "structure": {"cell": {"a": 7.275, "b": 16.527, "c": 6.746, "beta": 105.52}, "sites": [["Li", "4e", 0.0469, 0.0295, 0.1704], ["Li", "4e", 0.0564, 0.7029, 0.0523], ["Li", "4e", 0.1925, 0.5341, 0.0551], ["Li", "4e", 0.2119, 0.2052, 0.8681], ["Li", "4e", 0.3598, 0.0504, 0.9221], ["Li", "4e", 0.4282, 0.0028, 0.3249], ["Nd", "4e", 0.4193, 0.6893, 0.8483], ["B", "4e", 0.0559, 0.6129, 0.6869], ["B", "4e", 0.2097, 0.1183, 0.4963], ["B", "4e", 0.4172, 0.6335, 0.3385], ["O", "4e", 0.0343, 0.086, 0.4112], ["O", "4e", 0.0692, 0.6953, 0.7213], ["O", "4e", 0.1068, 0.0753, 0.9247], ["O", "4e", 0.2183, 0.5668, 0.7704], ["O", "4e", 0.2324, 0.1997, 0.5497], ["O", "4e", 0.3416, 0.6821, 0.1692], ["O", "4e", 0.3738, 0.0713, 0.5366], ["O", "4e", 0.4174, 0.5518, 0.3242], ["O", "4e", 0.4987, 0.172, 0.9759]], "relaxed_in": "r²SCAN", "starting_structure": "a calculated one from the Materials Project"}, "values": {"gap_slope_with_pressure_meV_per_GPa": 45.3, "gap_slope_with_log_volume_eV": -3.56, "least_direct_gap_slope_with_log_volume_eV": -3.56, "hydrostatic_bulk_modulus_GPa": 78.6}, "ground_state": {"method": "r²SCAN", "program": "our DFT code", "energy_above_hull_meV_per_atom": 6, "band_gap_eV": 5.17, "magnetic_order_without_4f_moments": "none"}, "notes_on_the_results": {"notes": ["With 2% less and more volume (steps of 0.02 in ln V), and the shape and atoms relaxed, the pressure changes by +1.64 and −1.51 GPa, which is a bulk modulus of 78.6 GPa. Each 1% of volume changes a by 0.27%, b by 0.27% and c by 0.50%, and the angles too.", "The r²SCAN gap changes by +71 meV when squeezed and by −72 meV when stretched, so dE/d ln V is −3.56 eV and dE/dP is 45.3 meV per GPa.", "The gap stays direct, so the least direct gap has nearly the same slope."]}, "run_times": {"this_property": ["Our DFT code, r²SCAN relaxation in a fixed cell, 7 runs (76 atoms, 60 k-points): from 54 s to 2.5 min (both of those: 5 steps) on 16 vCPUs, summing to 12 min.", "Our DFT code, r²SCAN single point with band energies, 3 runs (76 atoms, bands at 28 k-points): from 16 s (20 k-points) to 43 s (12 k-points) on 16 vCPUs, summing to 80 s.", "Together these used 3.5 vCPU-hours."]}}